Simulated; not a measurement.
{"series": "Metals through monolayer h-BN with a six-atom hole (one ring)", "what_changes": "the metal", "about": "These values are gathered from the members' own records, and the series may have further members that aren't given here. A pair of members is compared in the methods that have both. The methods disagree on it if two put it in opposite orders, each by more than any stated margin, and it's otherwise too close to tell if one is within that margin. Signs are counted likewise. A percentage is null where the mean size is within the margin. Agreement between methods doesn't show that they're right.", "quantities": [{"quantity": "the barrier for one neutral atom to pass through, from where it lands on the upper face (0 where it falls into the opening; a low one can hide a deep trap, as it leaves out the energy to get away), in eV", "methods_and_checks": ["Plane-wave PAW DFT in our DFT code, on a neutral, free-standing sheet. r²SCAN+rVV10 (in TaS₂ and NbS₂, rev-vdW-DF2) relaxed the minima and paths, which the learned potential PET-MAD-S 1.6 proposed, and the other functionals are single points at its structures. The barriers are unchecked, as we found no measured one for a metal's passage through a known opening. Against related measurements, mostly on supported sheets or bulk crystals, r²SCAN+rVV10 missed two of our marks. Taking a top under the free atom's energy plus 0.3 eV as passable, it gave 4 of 5 reported outcomes (3 of them inferred with DFT's help), but not the only one that was blocked, Au at bilayer silica. For K on graphene it gave a binding 46% (0.46 eV) stronger, and a height just over 7% lower, than those on graphite, against marks of 25% and 7%. It met our marks on 6 bond lengths in graphene's holes (1.2% off on average; 4 are EXAFS fits of N-doped carbon powders) and on adatoms' sites and magnetism (5 of 6 right, but not Co's site). The search can miss a lower path or minimum. A second one, with other random starts and twice the effort, moved 5 of 58 random cases' barriers by over 0.1 eV: one down by 0.4 eV (53%), and four up by 8 to 14%. Another learned potential led DFT to a barrier over 0.1 eV lower in 2 of 27 (by 4 to 5%), and to such a deeper minimum in 1 of 28 (by 7% of its binding). Cells about twice as large moved 10 barriers by 0.05 eV on average (1.5% of their mean, but 45% of the smallest), and their binding energies by up to 7%, though the cases that depend most on the k-mesh weren't among them. In 4 cases VASP, on the same structures, differed by up to 0.02 eV in the barrier (at most 8%) and up to 0.13 eV in the binding energy (29% of that one)."], "members": [{"member": "Li", "note": "From above the atom relaxes as far as it does from below, so no barrier was found on the way in. What holds it back is the depth of its minimum. In r²SCAN+rVV10 the opening holds the atom 3.5 eV more tightly than the perfect sheet does, so getting away costs more than passing.", "r²SCAN+rVV10": 0.0}, {"member": "Na", "note": "From above the atom relaxes as far as it does from below, so no barrier was found on the way in. What holds it back is the depth of its minimum. In r²SCAN+rVV10 the opening holds the atom 3.1 eV more tightly than the perfect sheet does, so getting away costs more than passing.", "r²SCAN+rVV10": 0.0}, {"member": "Mg", "note": "From above the atom relaxes as far as it does from below, so no barrier was found on the way in. What holds it back is the depth of its minimum. In r²SCAN+rVV10 the opening holds the atom 3.9 eV more tightly than the perfect sheet does, so getting away costs more than passing.", "r²SCAN+rVV10": 0.0}, {"member": "Al", "note": "From above the atom relaxes as far as it does from below, so no barrier was found on the way in. What holds it back is the depth of its minimum. In r²SCAN+rVV10 the opening holds the atom 5.3 eV more tightly than the perfect sheet does, so getting away costs more than passing.", "r²SCAN+rVV10": 0.0}, {"member": "K", "note": "In r²SCAN+rVV10 the opening holds the atom 3.2 eV more tightly than the perfect sheet does, so getting away costs more than passing. The program couldn't confirm that the top is a first-order saddle.", "r²SCAN+rVV10": 0.0, "HSE06+rVV10": 0.0, "rev-vdW-DF2": 0.0, "RPBE": 0.0}, {"member": "Ca", "note": "From above the atom relaxes as far as it does from below, so no barrier was found on the way in. What holds it back is the depth of its minimum. In r²SCAN+rVV10 the opening holds the atom 6.2 eV more tightly than the perfect sheet does, so getting away costs more than passing.", "r²SCAN+rVV10": 0.0}, {"member": "Sc", "note": "From above the atom relaxes as far as it does from below, so no barrier was found on the way in. What holds it back is the depth of its minimum. In r²SCAN+rVV10 the opening holds the atom 6.7 eV more tightly than the perfect sheet does, so getting away costs more than passing.", "r²SCAN+rVV10": 0.0}, {"member": "Ti", "note": "From above the atom relaxes as far as it does from below, so no barrier was found on the way in. What holds it back is the depth of its minimum. In r²SCAN+rVV10 the opening holds the atom 5.8 eV more tightly than the perfect sheet does, so getting away costs more than passing.", "r²SCAN+rVV10": 0.0}, {"member": "V", "note": "From above the atom relaxes as far as it does from below, so no barrier was found on the way in. What holds it back is the depth of its minimum. In r²SCAN+rVV10 the opening holds the atom 5.1 eV more tightly than the perfect sheet does, so getting away costs more than passing.", "r²SCAN+rVV10": 0.0}, {"member": "Cr", "note": "From above the atom relaxes as far as it does from below, so no barrier was found on the way in. What holds it back is the depth of its minimum. In r²SCAN+rVV10 the opening holds the atom 4.4 eV more tightly than the perfect sheet does, so getting away costs more than passing.", "r²SCAN+rVV10": 0.0}, {"member": "Mn", "note": "From above the atom relaxes as far as it does from below, so no barrier was found on the way in. What holds it back is the depth of its minimum. In r²SCAN+rVV10 the opening holds the atom 4.9 eV more tightly than the perfect sheet does, so getting away costs more than passing.", "r²SCAN+rVV10": 0.0}, {"member": "Fe", "note": "From above the atom relaxes as far as it does from below, so no barrier was found on the way in. What holds it back is the depth of its minimum. In r²SCAN+rVV10 the opening holds the atom 4.8 eV more tightly than the perfect sheet does, so getting away costs more than passing.", "r²SCAN+rVV10": 0.0}, {"member": "Co", "note": "From above the atom relaxes as far as it does from below, so no barrier was found on the way in. What holds it back is the depth of its minimum. In r²SCAN+rVV10 the opening holds the atom 4.1 eV more tightly than the perfect sheet does, so getting away costs more than passing.", "r²SCAN+rVV10": 0.0}, {"member": "Ni", "note": "From above the atom relaxes as far as it does from below, so no barrier was found on the way in. What holds it back is the depth of its minimum. In r²SCAN+rVV10 the opening holds the atom 4.4 eV more tightly than the perfect sheet does, so getting away costs more than passing.", "r²SCAN+rVV10": 0.0}, {"member": "Cu", "note": "From above the atom relaxes as far as it does from below, so no barrier was found on the way in. What holds it back is the depth of its minimum. In r²SCAN+rVV10 the opening holds the atom 3.6 eV more tightly than the perfect sheet does, so getting away costs more than passing.", "r²SCAN+rVV10": 0.0}, {"member": "Zn", "note": "From above the atom relaxes as far as it does from below, so no barrier was found on the way in. What holds it back is the depth of its minimum. In r²SCAN+rVV10 the opening holds the atom 2.3 eV more tightly than the perfect sheet does, so getting away costs more than passing.", "r²SCAN+rVV10": 0.0}, {"member": "Ga", "note": "From above the atom relaxes as far as it does from below, so no barrier was found on the way in. What holds it back is the depth of its minimum. In r²SCAN+rVV10 the opening holds the atom 4.2 eV more tightly than the perfect sheet does, so getting away costs more than passing.", "r²SCAN+rVV10": 0.0}, {"member": "Sr", "note": "From above the atom relaxes as far as it does from below, so no barrier was found on the way in. What holds it back is the depth of its minimum. In r²SCAN+rVV10 the opening holds the atom 6.2 eV more tightly than the perfect sheet does, so getting away costs more than passing.", "r²SCAN+rVV10": 0.0}, {"member": "Y", "note": "From above the atom relaxes as far as it does from below, so no barrier was found on the way in. What holds it back is the depth of its minimum. In r²SCAN+rVV10 the opening holds the atom 7.9 eV more tightly than the perfect sheet does, so getting away costs more than passing.", "r²SCAN+rVV10": 0.0}, {"member": "Zr", "note": "From above the atom relaxes as far as it does from below, so no barrier was found on the way in. What holds it back is the depth of its minimum. In r²SCAN+rVV10 the opening holds the atom 7.1 eV more tightly than the perfect sheet does, so getting away costs more than passing.", "r²SCAN+rVV10": 0.0}, {"member": "Nb", "note": "From above the atom relaxes as far as it does from below, so no barrier was found on the way in. What holds it back is the depth of its minimum. In r²SCAN+rVV10 the opening holds the atom 6.3 eV more tightly than the perfect sheet does, so getting away costs more than passing.", "r²SCAN+rVV10": 0.0}, {"member": "Mo", "note": "From above the atom relaxes as far as it does from below, so no barrier was found on the way in. What holds it back is the depth of its minimum. In r²SCAN+rVV10 the opening holds the atom 5.4 eV more tightly than the perfect sheet does, so getting away costs more than passing.", "r²SCAN+rVV10": 0.0}, {"member": "Ru", "note": "From above the atom relaxes as far as it does from below, so no barrier was found on the way in. What holds it back is the depth of its minimum. In r²SCAN+rVV10 the opening holds the atom 5.3 eV more tightly than the perfect sheet does, so getting away costs more than passing.", "r²SCAN+rVV10": 0.0}, {"member": "Rh", "note": "From above the atom relaxes as far as it does from below, so no barrier was found on the way in. What holds it back is the depth of its minimum. In r²SCAN+rVV10 the opening holds the atom 5.2 eV more tightly than the perfect sheet does, so getting away costs more than passing.", "r²SCAN+rVV10": 0.0}, {"member": "Pd", "note": "From above the atom relaxes as far as it does from below, so no barrier was found on the way in. What holds it back is the depth of its minimum. In r²SCAN+rVV10 the opening holds the atom 4.5 eV more tightly than the perfect sheet does, so getting away costs more than passing.", "r²SCAN+rVV10": 0.0}, {"member": "Ag", "note": "From above the atom relaxes as far as it does from below, so no barrier was found on the way in. What holds it back is the depth of its minimum. In r²SCAN+rVV10 the opening holds the atom 3.0 eV more tightly than the perfect sheet does, so getting away costs more than passing.", "r²SCAN+rVV10": 0.0}, {"member": "Cd", "note": "From above the atom relaxes as far as it does from below, so no barrier was found on the way in. What holds it back is the depth of its minimum. In r²SCAN+rVV10 the opening holds the atom 2.2 eV more tightly than the perfect sheet does, so getting away costs more than passing.", "r²SCAN+rVV10": 0.0}, {"member": "In", "note": "From above the atom relaxes as far as it does from below, so no barrier was found on the way in. What holds it back is the depth of its minimum. In r²SCAN+rVV10 the opening holds the atom 4.0 eV more tightly than the perfect sheet does, so getting away costs more than passing.", "r²SCAN+rVV10": 0.0}, {"member": "Sn", "note": "A negative barrier means that those single points put the top's structure under the landing's, so that they show no barrier at that structure. In r²SCAN+rVV10 the opening holds the atom 5.0 eV more tightly than the perfect sheet does, so getting away costs more than passing.", "r²SCAN+rVV10": 0.01, "HSE06+rVV10": -0.02, "rev-vdW-DF2": 0.03, "RPBE": 0.06}, {"member": "Sb", "note": "From above the atom relaxes as far as it does from below, so no barrier was found on the way in. What holds it back is the depth of its minimum. In r²SCAN+rVV10 the opening holds the atom 4.8 eV more tightly than the perfect sheet does, so getting away costs more than passing.", "r²SCAN+rVV10": 0.0}, {"member": "Cs", "note": "In r²SCAN+rVV10 the opening holds the atom 3.0 eV more tightly than the perfect sheet does, so getting away costs more than passing.", "r²SCAN+rVV10": 0.25, "HSE06+rVV10": 0.21, "rev-vdW-DF2": 0.27, "RPBE": 0.41}, {"member": "Hf", "note": "From above the atom relaxes as far as it does from below, so no barrier was found on the way in. What holds it back is the depth of its minimum. In r²SCAN+rVV10 the opening holds the atom 7.6 eV more tightly than the perfect sheet does, so getting away costs more than passing.", "r²SCAN+rVV10": 0.0}, {"member": "Ta", "note": "From above the atom relaxes as far as it does from below, so no barrier was found on the way in. What holds it back is the depth of its minimum. In r²SCAN+rVV10 the opening holds the atom 7.4 eV more tightly than the perfect sheet does, so getting away costs more than passing.", "r²SCAN+rVV10": 0.0}, {"member": "W", "note": "From above the atom relaxes as far as it does from below, so no barrier was found on the way in. What holds it back is the depth of its minimum. In r²SCAN+rVV10 the opening holds the atom 6.4 eV more tightly than the perfect sheet does, so getting away costs more than passing.", "r²SCAN+rVV10": 0.0}, {"member": "Re", "note": "From above the atom relaxes as far as it does from below, so no barrier was found on the way in. What holds it back is the depth of its minimum. In r²SCAN+rVV10 the opening holds the atom 6.3 eV more tightly than the perfect sheet does, so getting away costs more than passing.", "r²SCAN+rVV10": 0.0}, {"member": "Ir", "note": "From above the atom relaxes as far as it does from below, so no barrier was found on the way in. What holds it back is the depth of its minimum. In r²SCAN+rVV10 the opening holds the atom 6.1 eV more tightly than the perfect sheet does, so getting away costs more than passing.", "r²SCAN+rVV10": 0.0}, {"member": "Pt", "note": "From above the atom relaxes as far as it does from below, so no barrier was found on the way in. What holds it back is the depth of its minimum. In r²SCAN+rVV10 the opening holds the atom 5.6 eV more tightly than the perfect sheet does, so getting away costs more than passing.", "r²SCAN+rVV10": 0.0}, {"member": "Au", "note": "From above the atom relaxes as far as it does from below, so no barrier was found on the way in. What holds it back is the depth of its minimum. In r²SCAN+rVV10 the opening holds the atom 3.6 eV more tightly than the perfect sheet does, so getting away costs more than passing.", "r²SCAN+rVV10": 0.0}, {"member": "Pb", "note": "A negative barrier means that those single points put the top's structure under the landing's, so that they show no barrier at that structure. In r²SCAN+rVV10 the opening holds the atom 4.6 eV more tightly than the perfect sheet does, so getting away costs more than passing.", "r²SCAN+rVV10": 0.03, "HSE06+rVV10": -0.01, "rev-vdW-DF2": 0.06, "RPBE": 0.09}, {"member": "Bi", "note": "From above the atom relaxes as far as it does from below, so no barrier was found on the way in. What holds it back is the depth of its minimum. In r²SCAN+rVV10 the opening holds the atom 4.4 eV more tightly than the perfect sheet does, so getting away costs more than passing.", "r²SCAN+rVV10": 0.0}], "agreement": {"margin": 0.1, "all methods": {"on_each_member's_sign": {"agree": 1, "disagree": 0, "too_close_to_tell": 3}, "on_each_pair's_order": {"agree": 3, "disagree": 0, "too_close_to_tell": 3}}, "HSE06+rVV10 against r²SCAN+rVV10": {"on_each_member's_sign": {"agree": 1, "disagree": 0, "too_close_to_tell": 3}, "on_each_pair's_order": {"agree": 3, "disagree": 0, "too_close_to_tell": 3}, "mean_difference": -0.0275, "mean_absolute_difference_as_percent_of_the_mean_size": null, "mean_absolute_difference_in_changes_between_members_as_percent_of_their_mean_size": 16.9}, "rev-vdW-DF2 against r²SCAN+rVV10": {"on_each_member's_sign": {"agree": 1, "disagree": 0, "too_close_to_tell": 3}, "on_each_pair's_order": {"agree": 3, "disagree": 0, "too_close_to_tell": 3}, "mean_difference": 0.0175, "mean_absolute_difference_as_percent_of_the_mean_size": null, "mean_absolute_difference_in_changes_between_members_as_percent_of_their_mean_size": 11.7}, "RPBE against r²SCAN+rVV10": {"on_each_member's_sign": {"agree": 1, "disagree": 0, "too_close_to_tell": 3}, "on_each_pair's_order": {"agree": 3, "disagree": 0, "too_close_to_tell": 3}, "mean_difference": 0.0675, "mean_absolute_difference_as_percent_of_the_mean_size": null, "mean_absolute_difference_in_changes_between_members_as_percent_of_their_mean_size": 63.6}}}, {"quantity": "the atom's binding energy in the deepest minimum that was found at the opening with the sheet's atoms in their places, from the free atom (positive where it binds), in eV", "methods_and_checks": ["Plane-wave PAW DFT in our DFT code, on a neutral, free-standing sheet. r²SCAN+rVV10 (in TaS₂ and NbS₂, rev-vdW-DF2) relaxed the minima and paths, which the learned potential PET-MAD-S 1.6 proposed, and the other functionals are single points at its structures. The barriers are unchecked, as we found no measured one for a metal's passage through a known opening. Against related measurements, mostly on supported sheets or bulk crystals, r²SCAN+rVV10 missed two of our marks. Taking a top under the free atom's energy plus 0.3 eV as passable, it gave 4 of 5 reported outcomes (3 of them inferred with DFT's help), but not the only one that was blocked, Au at bilayer silica. For K on graphene it gave a binding 46% (0.46 eV) stronger, and a height just over 7% lower, than those on graphite, against marks of 25% and 7%. It met our marks on 6 bond lengths in graphene's holes (1.2% off on average; 4 are EXAFS fits of N-doped carbon powders) and on adatoms' sites and magnetism (5 of 6 right, but not Co's site). The search can miss a lower path or minimum. A second one, with other random starts and twice the effort, moved 5 of 58 random cases' barriers by over 0.1 eV: one down by 0.4 eV (53%), and four up by 8 to 14%. Another learned potential led DFT to a barrier over 0.1 eV lower in 2 of 27 (by 4 to 5%), and to such a deeper minimum in 1 of 28 (by 7% of its binding). Cells about twice as large moved 10 barriers by 0.05 eV on average (1.5% of their mean, but 45% of the smallest), and their binding energies by up to 7%, though the cases that depend most on the k-mesh weren't among them. In 4 cases VASP, on the same structures, differed by up to 0.02 eV in the barrier (at most 8%) and up to 0.13 eV in the binding energy (29% of that one)."], "members": [{"member": "Li", "r²SCAN+rVV10": 3.68, "HSE06+rVV10": 3.59, "rev-vdW-DF2": 3.5, "RPBE": 3.29}, {"member": "Na", "r²SCAN+rVV10": 3.28, "HSE06+rVV10": 3.14, "rev-vdW-DF2": 2.99, "RPBE": 2.81}, {"member": "Mg", "r²SCAN+rVV10": 4.05, "HSE06+rVV10": 3.76, "rev-vdW-DF2": 3.51, "RPBE": 3.25}, {"member": "Al", "r²SCAN+rVV10": 5.59, "HSE06+rVV10": 5.52, "rev-vdW-DF2": 5.38, "RPBE": 4.92}, {"member": "K", "note": "The program couldn't confirm that the top is a first-order saddle.", "r²SCAN+rVV10": 3.37, "HSE06+rVV10": 3.26, "rev-vdW-DF2": 3.0, "RPBE": 2.65}, {"member": "Ca", "r²SCAN+rVV10": 6.36, "HSE06+rVV10": 5.95, "rev-vdW-DF2": 5.69, "RPBE": 5.35}, {"member": "Sc", "r²SCAN+rVV10": 7.32, "HSE06+rVV10": 7.06, "rev-vdW-DF2": 7.13, "RPBE": 6.7}, {"member": "Ti", "r²SCAN+rVV10": 6.62, "HSE06+rVV10": 6.48, "rev-vdW-DF2": 6.86, "RPBE": 6.42}, {"member": "V", "r²SCAN+rVV10": 5.8, "HSE06+rVV10": 5.48, "rev-vdW-DF2": 6.0, "RPBE": 5.57}, {"member": "Cr", "r²SCAN+rVV10": 4.61, "HSE06+rVV10": 4.39, "rev-vdW-DF2": 4.6, "RPBE": 4.15}, {"member": "Mn", "r²SCAN+rVV10": 5.04, "HSE06+rVV10": 4.62, "rev-vdW-DF2": 4.85, "RPBE": 4.54}, {"member": "Fe", "r²SCAN+rVV10": 5.18, "HSE06+rVV10": 4.72, "rev-vdW-DF2": 4.99, "RPBE": 4.59}, {"member": "Co", "r²SCAN+rVV10": 4.87, "HSE06+rVV10": 4.38, "rev-vdW-DF2": 4.79, "RPBE": 4.32}, {"member": "Ni", "r²SCAN+rVV10": 5.04, "HSE06+rVV10": 4.56, "rev-vdW-DF2": 5.33, "RPBE": 4.75}, {"member": "Cu", "r²SCAN+rVV10": 4.14, "HSE06+rVV10": 3.72, "rev-vdW-DF2": 3.8, "RPBE": 3.34}, {"member": "Zn", "r²SCAN+rVV10": 2.47, "HSE06+rVV10": 2.44, "rev-vdW-DF2": 2.08, "RPBE": 1.66}, {"member": "Ga", "r²SCAN+rVV10": 4.54, "HSE06+rVV10": 4.49, "rev-vdW-DF2": 4.31, "RPBE": 3.82}, {"member": "Sr", "r²SCAN+rVV10": 6.44, "HSE06+rVV10": 6.09, "rev-vdW-DF2": 5.65, "RPBE": 5.26}, {"member": "Y", "r²SCAN+rVV10": 8.52, "HSE06+rVV10": 8.31, "rev-vdW-DF2": 8.01, "RPBE": 7.62}, {"member": "Zr", "r²SCAN+rVV10": 8.1, "HSE06+rVV10": 8.23, "rev-vdW-DF2": 8.24, "RPBE": 7.63}, {"member": "Nb", "r²SCAN+rVV10": 7.24, "HSE06+rVV10": 7.19, "rev-vdW-DF2": 7.52, "RPBE": 6.86}, {"member": "Mo", "r²SCAN+rVV10": 5.65, "HSE06+rVV10": 5.56, "rev-vdW-DF2": 6.03, "RPBE": 5.37}, {"member": "Ru", "r²SCAN+rVV10": 6.18, "HSE06+rVV10": 5.8, "rev-vdW-DF2": 6.48, "RPBE": 5.79}, {"member": "Rh", "r²SCAN+rVV10": 6.23, "HSE06+rVV10": 5.99, "rev-vdW-DF2": 6.42, "RPBE": 5.73}, {"member": "Pd", "r²SCAN+rVV10": 5.81, "HSE06+rVV10": 5.29, "rev-vdW-DF2": 5.56, "RPBE": 4.9}, {"member": "Ag", "r²SCAN+rVV10": 3.31, "HSE06+rVV10": 3.06, "rev-vdW-DF2": 3.07, "RPBE": 2.5}, {"member": "Cd", "r²SCAN+rVV10": 2.39, "HSE06+rVV10": 2.2, "rev-vdW-DF2": 1.91, "RPBE": 1.49}, {"member": "In", "r²SCAN+rVV10": 4.28, "HSE06+rVV10": 4.23, "rev-vdW-DF2": 4.09, "RPBE": 3.5}, {"member": "Sn", "r²SCAN+rVV10": 5.61, "HSE06+rVV10": 5.69, "rev-vdW-DF2": 5.62, "RPBE": 4.98}, {"member": "Sb", "r²SCAN+rVV10": 4.92, "HSE06+rVV10": 5.0, "rev-vdW-DF2": 5.02, "RPBE": 4.28}, {"member": "Cs", "r²SCAN+rVV10": 3.28, "HSE06+rVV10": 3.19, "rev-vdW-DF2": 2.9, "RPBE": 2.46}, {"member": "Hf", "r²SCAN+rVV10": 8.46, "HSE06+rVV10": 8.34, "rev-vdW-DF2": 8.16, "RPBE": 7.63}, {"member": "Ta", "r²SCAN+rVV10": 8.17, "HSE06+rVV10": 8.03, "rev-vdW-DF2": 8.03, "RPBE": 7.5}, {"member": "W", "r²SCAN+rVV10": 6.77, "HSE06+rVV10": 6.68, "rev-vdW-DF2": 7.04, "RPBE": 6.37}, {"member": "Re", "r²SCAN+rVV10": 6.49, "HSE06+rVV10": 6.17, "rev-vdW-DF2": 6.35, "RPBE": 5.83}, {"member": "Ir", "r²SCAN+rVV10": 7.13, "HSE06+rVV10": 6.93, "rev-vdW-DF2": 7.34, "RPBE": 6.54}, {"member": "Pt", "r²SCAN+rVV10": 7.27, "HSE06+rVV10": 6.95, "rev-vdW-DF2": 7.28, "RPBE": 6.52}, {"member": "Au", "r²SCAN+rVV10": 4.13, "HSE06+rVV10": 3.74, "rev-vdW-DF2": 3.92, "RPBE": 3.21}, {"member": "Pb", "r²SCAN+rVV10": 5.11, "HSE06+rVV10": 5.18, "rev-vdW-DF2": 5.19, "RPBE": 4.52}, {"member": "Bi", "r²SCAN+rVV10": 4.55, "HSE06+rVV10": 4.65, "rev-vdW-DF2": 4.75, "RPBE": 3.96}], "agreement": {"margin": 0.1, "all methods": {"on_each_member's_sign": {"agree": 40, "disagree": 0}, "on_each_pair's_order": {"agree": 706, "disagree": 28, "too_close_to_tell": 46}}, "HSE06+rVV10 against r²SCAN+rVV10": {"on_each_member's_sign": {"agree": 40, "disagree": 0}, "on_each_pair's_order": {"agree": 729, "disagree": 9, "too_close_to_tell": 42}, "mean_difference": -0.199, "mean_absolute_difference_as_percent_of_the_mean_size": 4.1, "mean_absolute_difference_in_changes_between_members_as_percent_of_their_mean_size": 11.0}, "rev-vdW-DF2 against r²SCAN+rVV10": {"on_each_member's_sign": {"agree": 40, "disagree": 0}, "on_each_pair's_order": {"agree": 720, "disagree": 14, "too_close_to_tell": 46}, "mean_difference": -0.115, "mean_absolute_difference_as_percent_of_the_mean_size": 4.8, "mean_absolute_difference_in_changes_between_members_as_percent_of_their_mean_size": 17.6}, "RPBE against r²SCAN+rVV10": {"on_each_member's_sign": {"agree": 40, "disagree": 0}, "on_each_pair's_order": {"agree": 727, "disagree": 9, "too_close_to_tell": 44}, "mean_difference": -0.636, "mean_absolute_difference_as_percent_of_the_mean_size": 11.7, "mean_absolute_difference_in_changes_between_members_as_percent_of_their_mean_size": 13.6}}}]}